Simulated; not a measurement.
{"formula": "Ag10Si4O13", "space_group": "P-1", "property": "point defect", "of": {"defect": "interstitial O"}, "method": {"name": "HSE06 supercell at one k-point, with the atoms held where r²SCAN left them after a search in PBEsol, and corrected for its size", "program": "VASP 6.6.1, with our DFT code for the band gap and the permittivities, and pydefect 0.10.1 for the correction"}, "notes": ["Charges from 0 to −2 were calculated, in a supercell of 108 atoms whose images lie 10.9 Å apart. There, at one mean-value k-point, away from Γ, VASP relaxed nine defect structures with PBEsol, and then, with r²SCAN, the best at each charge that the defect held. A relaxation stops, often at its first step in the second functional, once it is predicted to gain under 4 meV more in the first or 8 meV in the second, and that gain is counted. One that runs out of steps may have up to 50 meV left. The size correction (after Kumagai and Oba) uses a static permittivity of 9.8 to 15.2 by axis.", "Only its likeliest places were calculated, so a lower one may have been missed. Only the nearest neighbours are listed, so longer bonds may be left out.", "The remaining notes are on the crystal's structure and ground state.", "r²SCAN puts Cu's and Ag's filled d levels too high, so such a compound's gap is typically 0.8 to 1.5 eV too narrow, and can close."], "caution": "Some of these results are doubtful; see the notes after them.", "values": {"host_band_gap_eV": 1.63, "stable_charges": null, "transition_levels": [{"charges": "0/-2", "above_valence_band_eV": null, "below_conduction_band_eV": null}]}, "structure": {"cell": {"a": 7.996, "b": 9.211, "c": 11.367, "alpha": 112.49, "beta": 98.25, "gamma": 101.56}, "sites": [["Ag", "2i", 0.0114, 0.1968, 0.076], ["Ag", "2i", 0.1231, 0.5983, 0.1341], ["Ag", "2i", 0.1678, 0.7192, 0.4202], ["Ag", "2i", 0.1539, 0.4058, 0.4205], ["Ag", "2i", 0.2131, 0.1654, 0.5626], ["Ag", "2i", 0.3208, 0.3695, 0.9295], ["Ag", "2i", 0.3049, 0.0693, 0.0606], ["Ag", "2i", 0.3836, 0.7673, 0.0431], ["Ag", "2i", 0.4269, 0.8691, 0.3282], ["Ag", "2i", 0.4297, 0.267, 0.4076], ["Si", "2i", 0.0716, 0.966, 0.2499], ["Si", "2i", 0.2159, 0.577, 0.7451], ["Si", "2i", 0.2637, 0.9106, 0.7344], ["Si", "2i", 0.4464, 0.5118, 0.2511], ["O", "2i", 0.0158, 0.791, 0.1226], ["O", "2i", 0.1093, -0.005, 0.7082], ["O", "2i", 0.1154, 0.4093, 0.6166], ["O", "2i", 0.1572, 0.7287, 0.7216], ["O", "2i", 0.1691, 0.5797, 0.8793], ["O", "2i", 0.1768, 0.1185, 0.2231], ["O", "2i", 0.1893, 0.9588, 0.376], ["O", "2i", 0.2745, 0.4215, 0.1271], ["O", "2i", 0.3675, 0.8872, 0.6208], ["O", "2i", 0.3894, 0.5578, 0.3892], ["O", "2i", 0.3914, 0.0143, 0.8809], ["O", "2i", 0.4311, 0.6176, 0.7606], ["O", "2i", 0.4318, 0.3268, 0.7556]], "relaxed_in": "r²SCAN", "starting_structure": "a measured one from the Crystallography Open Database"}, "ground_state": {"method": "r²SCAN", "program": "our DFT code", "energy_above_hull_meV_per_atom": 23, "magnetic_order": "none"}, "notes_on_the_results": {"notes": ["VASP then ran HSE06 on two of the defect's structures and on the perfect cell, with the atoms held. Those are the states that were stable in r²SCAN or might become so, and the hybrid hasn't tested any other charge. The valence-band top is the perfect cell's highest level, moved by r²SCAN's step from its k-point to the true top, and the gap of 1.6 eV is HSE06's by our DFT code.", "As the Fermi level rises through the gap, the defect's charge seems to go from 0 to −2. (0/−2) isn't settled: at a charge of −1, the search for a trapped hole found only one that has at most a quarter of its orbital on any one atom, and whose depth this method can't give. Such a carrier can still be a small polaron that one atom shares with its neighbours. By r²SCAN or r²SCAN+rVV10, with the self-interaction taken out, most that we examined had over two thirds of their orbital on seven atoms. Whatever that state's energy, the charges 0 and −2 cross 1.20 eV above the valence-band top and 0.43 eV below the conduction-band bottom. The charge of 0 may not be stable at all, since the state at a charge of −1 may lie lower. No positive state was found to be stable in the gap.", "Counting from the valence-band top, the study from r²SCAN's energies, in the same gap, has (0/−2) unsettled at 1.56 eV. Not all of that study's levels are settled.", "At a charge of −2, it has 1 Si at 1.80 Å and 4 Ag at 2.22 to 2.53 Å, and 2 O atoms have moved 0.7 to 0.8 Å away from it. At a charge of 0, it has 1 Si at 1.80 Å and 3 Ag at 2.05 to 2.40 Å, and one Ag atom has moved 1.0 Å towards it.", "No run was made at a positive charge, since the search stops where PBEsol shows no level of the defect's own for more holes, so such a state isn't ruled out.", "The remaining notes are on the crystal's structure and ground state.", "The crystal's relaxation moved far from the starting structure."], "on_the_method": {"known_error": "This sort of defect wasn't checked systematically, but donors' levels deeper than 0.1 eV were 0.3 eV from measured ones on average, and anion vacancies' 0.5 eV."}}, "run_times": {"this_property": ["Our DFT code, r²SCAN single point (54 atoms, 18 k-points): 15 s on 16 vCPUs (AMD EPYC).", "Our DFT code, HSE06 single point with band energies (54 atoms, 12 k-points, bands at 1 k-point): 7.5 min on 32 vCPUs (AMD EPYC).", "Our DFT code, r²SCAN single point with band energies (54 atoms, 36 k-points, bands at 4 k-points): 28 s on 16 vCPUs (AMD EPYC).", "Our DFT code, r²SCAN DFPT Γ-point phonons, permittivity and Born charges with their ground state (54 atoms, 60 k-points, further k-points of its own for the field's response): 61 min on 16 vCPUs (AMD EPYC).", "pydefect, finite-size charge corrections, 16 runs: 2 to 7 s each on 4 vCPUs (Intel Xeon), summing to 50 s.", "Its runs, timed or not, include those on the perfect crystal, and the semilocal search for the defect's structures."]}}